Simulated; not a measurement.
{"formula": "Ti3Nb2Ge4", "space_group": "Pnma", "property": "electric field gradients and quadrupole couplings", "method": {"name": "r²SCAN", "program": "dft", "known_error": "In our tests on 74 crystals, 83 quadrupole couplings of various elements lay typically 10% from the measured ones, and within 25% four times in five, though small ones can be far off."}, "notes": ["The gradients are for atoms at rest. Vzz is the tensor's principal value of largest size. A coupling is the size of eQVzz/h, for the isotope's tabulated quadrupole moment Q (Stone, IAEA, INDC(NDS)-0833, 2021). A site's number counts its element's sites in the structure's order."], "caution": "Some of these results are doubtful; see the notes after them.", "values": {"sites": {"Ti1": {"Vzz_1e21_V_per_m2": 1.72, "asymmetry": 0.84, "isotope": "49Ti", "quadrupole_coupling_size_MHz": 10.3, "highest_NQR_line_MHz": 2.04}, "Ti2": {"Vzz_1e21_V_per_m2": -2.44, "asymmetry": 0.57, "isotope": "49Ti", "quadrupole_coupling_size_MHz": 14.6, "highest_NQR_line_MHz": 3.02}, "Nb": {"Vzz_1e21_V_per_m2": 3.15, "asymmetry": 0.53, "Vzz_axis": "at 52° to its shortest bond (to Ge)", "isotope": "93Nb", "quadrupole_coupling_size_MHz": 24.4, "highest_NQR_line_MHz": 3.97}, "Ge1": {"Vzz_1e21_V_per_m2": 6.46, "asymmetry": 0.33, "isotope": "73Ge", "quadrupole_coupling_size_MHz": 30.6, "highest_NQR_line_MHz": 5.06}, "Ge2": {"Vzz_1e21_V_per_m2": 8.56, "asymmetry": 0.42, "isotope": "73Ge", "quadrupole_coupling_size_MHz": 40.6, "highest_NQR_line_MHz": 6.67}, "Ge3": {"Vzz_1e21_V_per_m2": -8.07, "asymmetry": 0.98, "isotope": "73Ge", "quadrupole_coupling_size_MHz": 38.2, "highest_NQR_line_MHz": 5.84}}}, "structure": {"cell": {"a": 6.635, "b": 12.9, "c": 6.736}, "sites": [["Ti", "4c", 0.1712, 0.25, 0.0053], ["Ti", "8d", 0.1554, 0.6244, 0.8329], ["Nb", "8d", 0.0176, 0.0923, 0.6762], ["Ge", "4c", 0.0422, 0.25, 0.3853], ["Ge", "4c", 0.3129, 0.25, 0.6485], ["Ge", "8d", 0.1863, 0.0394, 0.0379]], "relaxed_in": "r²SCAN", "starting_structure": "a guess, made by putting other elements into another crystal's structure, and relaxing or resizing it with learned potentials"}, "ground_state": {"method": "r²SCAN", "program": "dft", "energy_above_hull_meV_per_atom": 0, "magnetic_order": "none"}, "notes_on_the_results": {"notes": ["By Löwdin's projections, Nb's d orbitals hold 4.37 electrons, and dxy + dx²−y² − (dxz + dyz)/2 − dz² is +0.08, with z along the axis of Vzz. These counts move charge from anions to cations, so they compare only between sites with like neighbours, and to about 0.03 electron. A positive imbalance makes Vzz more positive, but uneven p orbitals, which aren't counted, often outweigh it.", "At Ti1, Ti2, Ge1, Ge2 and Ge3, a coarser mesh of k-points may change the gradient by up to a quarter, or by 0.04 × 10²¹ V/m² where it is small.", "Where the asymmetry is near 1, Vzz's sign and axis say little."]}, "run_times": {"this_property": ["r²SCAN single point with electric field gradients, 2 runs (36 atoms): 30 s (100 k-points) and 47 s (180 k-points) on 16 vCPUs (Intel Xeon).", "r²SCAN single point (36 atoms, 180 k-points): 87 s on 16 vCPUs (Intel Xeon).", "Together these used 44 vCPU-minutes."]}}